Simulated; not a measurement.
{"formula": "Ba2Pd4ZnAs3", "space_group": "P-4m2", "property": "plasma frequency and Fermi velocity", "method": {"name": "r²SCAN", "program": "The DFT code and BoltzTraP2 26.3.1", "known_error": "In our tests on 28 metals, its plasma frequencies missed the measured ones by 13% in the median and were mostly too high, most of all in the magnets Fe and FeSn, at 1.7 and 2.6 times the measured."}, "notes": ["BoltzTraP2 interpolated the bands from 105 irreducible k-points. The sums over the Fermi surface are at 300 K, without spin–orbit coupling. The plasma frequency is Drude's, unscreened. All electrons are taken to have one mean free path λ, which isn't calculated. Correlations that make electrons heavier are left out."], "values": {"plasma_frequency_eV": 3.72, "rms_fermi_velocity_1e5_m_per_s": 4.55, "resistivity_times_mean_free_path_1e-16_ohm_m2": 17.9, "lowest_plasma_frequency_eV": 1.99, "highest_plasma_frequency_eV": 4.33, "resistivity_times_mean_free_path_along_best_axis_1e-16_ohm_m2": 13.4, "resistivity_times_mean_free_path_along_worst_axis_1e-16_ohm_m2": 53.4}, "structure": {"cell": {"a": 4.518, "c": 10.241}, "sites": [["Ba", "2g", 0, 0.5, 0.2495], ["Pd", "1a", 0, 0, 0], ["Pd", "1b", 0.5, 0.5, 0], ["Pd", "2g", 0, 0.5, 0.6173], ["Zn", "1c", 0.5, 0.5, 0.5], ["As", "1d", 0, 0, 0.5], ["As", "2g", 0, 0.5, 0.8752]], "relaxed_in": "r²SCAN", "starting_structure": "a calculated one from the Alexandria database"}, "ground_state": {"method": "r²SCAN", "program": "dft", "energy_above_hull_meV_per_atom": 68, "magnetic_order": "none"}, "notes_on_the_results": {"notes": ["The plasma frequency is 4.33 eV in the ab plane and 1.99 along c, with a root mean square of 3.72. On their own k-mesh, these sums have 0.53 states per eV and atom at the Fermi level.", "The resistivity times λ is 13.4 × 10⁻¹⁶ Ω m² in the ab plane and 53.4 along c, with a harmonic mean of 17.9."]}, "run_times": {"this_property": ["r²SCAN single point with band energies (10 atoms, 216 k-points, bands at 50 k-points): 33 s on 4 vCPUs (AMD EPYC).", "r²SCAN single point with band energies, 2 runs (10 atoms, 216 k-points): 19 s (bands at 105 k-points) and 40 s (bands at 320 k-points) on 16 vCPUs (AMD EPYC).", "BoltzTraP2, band interpolation and Boltzmann transport, 2 runs (10 atoms, 5 bands): 3 s (50 irreducible k-points) and 3 s (105 irreducible k-points) on 4 vCPUs (Intel Xeon).", "Together these used 18 vCPU-minutes."]}}